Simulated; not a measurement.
{"material": "amorphous In₅₁Si₂₉Zn₁₅Ga₅ oxide", "family": "amorphous oxide semiconductors", "design": {"base": "In", "second": "Si", "second_percent": 29, "third": "Zn", "third_percent": 15, "fourth": "Ga", "fourth_percent": 5}, "nominal_atomic_percent": {"Ga": 1.95, "In": 19.84, "O": 61.09, "Si": 11.28, "Zn": 5.84}, "method": "One cell of this glass, which learned potentials quenched from the melt and DFT then relaxed. One cell's values scatter about the glass's. Springs kept the hot anions from pairing. So fast a quench leaves more disorder than a real glass has, and the composition may really crystallise or unmix. VASP then calculated the cells in r²SCAN+rVV10 at one k-point, without spin. A cell counts as relaxed if no force is over 0.15 eV/Å. A learned potential proposes how the ions follow a strain or a field, and directions in which it slides are pinned. That can leave one cell's modulus a fifth too high. The moduli are Voigt's averages, an upper bound. Neighbours are counted within 1.32 times the cation's usual distance to its three nearest anions, and their means are over the cations. The mean bond length averages each kind of bond's median. The formation energy is from the elements' crystals and molecules, whose runs had their own cutoff and k-meshes, with no correction. The electrons' responses are plain r²SCAN's. ε∞ is from our DFT code, by perturbation theory on a 3×3×3 mesh, with the cells as VASP had relaxed them. The ions' part of κ is VASP's, with Born charges from a finite field at one k-point. The spectrum is VASP's, of independent electrons on a 3×3×3 mesh, with the empty bands raised by HSE06's shift. Tauc's line is fitted where α is 30,000 to 200,000 per cm, and no gap is given where it ends well below the cells' lowest transitions. The index is at 633 nm, from our DFT code's ε∞, with that spectrum's dispersion.", "check_against_measurements": {"summary": "Against measurements on dense films and bulk glasses of oxides and oxynitrides, this method's mean error, and its root-mean-square error in a change, were: density 1% low and 5% (45 cases); Young's modulus 18% low and 21% (29 cases); index 1% high and 3% (34 cases); dielectric constant κ 3% low and 37% (76 cases); Tauc gap 13% low and 23% (31 cases, and 1 with no value). Over amorphous materials of all sorts, they were 1% high and 2% for 50 bond lengths, and 1% high and 13% for 53 coordination numbers. No formation energy or thermal conductivity was compared. Those cases had ε∞ from VASP's finite field at one k-point, so the index and κ with our DFT code's ε∞ haven't been compared with measurements.", "properties": {"density": {"bar": "met", "least_change_taken_as_resolved": "12%"}, "Young's modulus": {"bar": "missed, with an error in a change of 21% (23% among films), against a bar of 11% and 64% for predicting no change", "least_change_taken_as_resolved": "26%"}, "refractive index": {"bar": "missed, with an error in a change of 4.1% among films, against a bar of 3.5% and 19% for predicting no change", "least_change_taken_as_resolved": "7%"}, "dielectric constant κ": {"bar": "missed, with an error in a change of 37% (45% among films), against a bar of 15% and 90% for predicting no change", "least_change_taken_as_resolved": "57%"}, "mean bond length": {"bar": "missed, with an error in a change of 2.7% among films, against a bar of 2% and 22% for predicting no change", "least_change_taken_as_resolved": "4%"}, "mean coordination number": {"bar": "missed, with an error in a change of 13% (15% among films), against a bar of 10% and 69% for predicting no change", "least_change_taken_as_resolved": "17%"}}}, "atoms_in_the_cell": {"Ga": 2, "In": 20, "O": 63, "Si": 12, "Zn": 6}, "density_g_per_cm3": 5.179, "youngs_modulus_gpa": 90.615, "mean_coordination": 4.825, "mean_bond_length_angstrom": 1.997, "formation_energy_ev_per_atom": -2.166, "static_dielectric_constant": 10.762, "refractive_index": 1.897, "bulk_modulus_gpa": 81.378, "shear_modulus_gpa": 34.47, "electronic_dielectric_constant": 3.482, "hse06_gap_between_levels_at_gamma_ev": 2.994, "failures": [], "structure_from_the_learned_potential": {"cubic_cell_side_angstrom": 11.048, "positions_angstrom": {"Ga": [[1.068, 8.857, 10.433], [6.82, 1.226, 2.47]], "In": [[9.871, 2.081, 2.638], [10.064, 7.329, 2.616], [0.641, 5.484, 0.851], [3.808, 8.95, 0.9], [5.796, 9.091, 3.994], [7.787, 1.798, 10.59], [5.277, 4.253, 2.406], [3.893, 1.136, 3.46], [2.759, 9.306, 4.872], [8.025, 4.737, 0.683], [3.547, 4.227, 6.12], [6.015, 9.861, 7.15], [6.623, 9.608, 10.538], [9.966, 2.926, 5.844], [2.425, 5.917, 9.285], [3.044, 6.541, 3.209], [5.055, 6.278, 10.958], [1.045, 6.056, 5.732], [7.399, 1.667, 7.634], [9.106, 6.387, 6.389]], "O": [[2.21, 5.371, 7.282], [5.712, 10.881, 3.065], [4.612, 9.534, 5.693], [10.616, 0.297, 1.753], [10.706, 7.708, 5.735], [9.389, 1.182, 9.237], [8.777, 1.169, 6.1], [8.221, 10.813, 0.449], [3.855, 5.54, 1.669], [1.742, 4.434, 10.629], [9.285, 9.053, 2.056], [4.66, 10.418, 10.463], [6.924, 6.086, 9.508], [8.265, 8.269, 9.674], [1.951, 4.507, 4.389], [9.956, 9.301, 7.633], [3.11, 0.244, 7.329], [4.693, 5.105, 4.387], [10.399, 9.667, 10.68], [3.523, 0.236, 1.517], [8.157, 2.498, 1.487], [2.215, 10.95, 3.843], [8.388, 0.682, 3.539], [0.594, 1.738, 10.603], [9.607, 6.123, 0.822], [0.625, 7.066, 10.158], [9.994, 10.155, 5.033], [6.028, 4.451, 0.446], [4.35, 5.035, 9.376], [0.208, 3.805, 2.249], [6.463, 2.778, 9.142], [3.901, 8.494, 3.014], [0.964, 6.677, 2.509], [6.204, 7.254, 4.712], [7.355, 10.027, 5.417], [5.867, 8.455, 8.718], [5.994, 1.204, 0.665], [5.799, 8.141, 0.739], [8.952, 3.742, 10.15], [7.321, 5.016, 5.307], [8.491, 3.55, 7.45], [7.569, 7.37, 7.159], [3.653, 1.956, 10.683], [1.198, 9.802, 6.429], [3.62, 2.102, 5.36], [5.581, 2.426, 3.186], [10.83, 3.202, 8.396], [2.485, 7.288, 5.031], [10.47, 4.888, 6.037], [2.441, 2.59, 2.529], [8.927, 3.467, 4.041], [3.315, 7.396, 10.517], [7.294, 5.099, 2.656], [9.183, 6.22, 4.078], [5.291, 5.41, 6.778], [1.741, 9.241, 1.021], [0.634, 0.809, 8.042], [7.245, 10.825, 8.705], [1.846, 9.645, 9.005], [9.637, 5.723, 8.496], [0.323, 2.318, 4.317], [5.582, 0.935, 6.817], [3.868, 2.811, 7.705]], "Si": [[8.226, 4.908, 3.942], [4.463, 0.729, 0.289], [9.475, 4.12, 8.653], [10.959, 1.74, 9.188], [1.294, 3.334, 3.427], [5.872, 5.837, 5.318], [1.697, 10.659, 7.805], [4.043, 1.47, 6.809], [9.666, 10.215, 1.004], [8.579, 10.987, 4.991], [7.176, 7.476, 8.708], [10.662, 9.268, 6.239]], "Zn": [[2.002, 2.687, 0.424], [9.191, 10.215, 9.057], [1.476, 10.817, 2.077], [9.745, 7.045, 9.987], [4.501, 3.148, 9.55], [6.103, 4.719, 8.41]]}}, "structure_relaxed_by_dft": {"cubic_cell_side_angstrom": 11.019, "positions_angstrom": {"Ga": [[1.077, 8.824, 10.417], [6.82, 1.22, 2.452]], "In": [[9.851, 2.091, 2.621], [10.042, 7.325, 2.635], [0.648, 5.486, 0.854], [3.791, 8.93, 0.919], [5.804, 9.051, 3.962], [7.765, 1.808, 10.56], [5.235, 4.212, 2.39], [3.903, 1.113, 3.461], [2.761, 9.269, 4.856], [7.982, 4.752, 0.666], [3.535, 4.216, 6.115], [6.002, 9.819, 7.128], [6.599, 9.595, 10.519], [9.958, 2.912, 5.833], [2.414, 5.903, 9.258], [3.043, 6.508, 3.219], [5.028, 6.265, 10.938], [1.039, 6.036, 5.715], [7.384, 1.662, 7.607], [9.072, 6.383, 6.358]], "O": [[2.194, 5.348, 7.268], [5.713, 10.833, 3.033], [4.619, 9.492, 5.663], [10.594, 0.309, 1.745], [10.679, 7.694, 5.693], [9.355, 1.185, 9.195], [8.763, 1.166, 6.082], [8.196, 10.802, 0.452], [3.823, 5.516, 1.652], [1.736, 4.422, 10.599], [9.256, 9.041, 2.064], [4.634, 10.383, 10.428], [6.923, 6.064, 9.509], [8.237, 8.263, 9.657], [1.956, 4.498, 4.381], [9.915, 9.28, 7.597], [3.123, 0.237, 7.316], [4.672, 5.091, 4.367], [10.37, 9.64, 10.651], [3.506, 0.224, 1.517], [8.131, 2.495, 1.483], [2.212, 10.925, 3.852], [8.374, 0.684, 3.521], [0.581, 1.734, 10.574], [9.58, 6.117, 0.841], [0.618, 7.036, 10.128], [9.988, 10.138, 5.0], [5.988, 4.406, 0.431], [4.344, 5.046, 9.342], [0.235, 3.785, 2.229], [6.448, 2.776, 9.114], [3.894, 8.458, 3.016], [0.961, 6.655, 2.537], [6.219, 7.221, 4.675], [7.351, 9.989, 5.4], [5.833, 8.425, 8.714], [5.967, 1.204, 0.652], [5.791, 8.118, 0.754], [8.939, 3.748, 10.129], [7.287, 4.972, 5.296], [8.454, 3.559, 7.428], [7.529, 7.352, 7.142], [3.62, 1.95, 10.653], [1.201, 9.774, 6.414], [3.61, 2.1, 5.349], [5.58, 2.408, 3.199], [10.801, 3.201, 8.354], [2.499, 7.257, 5.049], [10.434, 4.879, 6.009], [2.476, 2.592, 2.525], [8.92, 3.461, 4.024], [3.286, 7.397, 10.496], [7.25, 5.068, 2.64], [9.114, 6.223, 4.07], [5.271, 5.405, 6.763], [1.72, 9.209, 1.05], [0.636, 0.816, 8.003], [7.215, 10.794, 8.686], [1.845, 9.624, 8.986], [9.613, 5.732, 8.465], [0.338, 2.304, 4.306], [5.584, 0.93, 6.779], [3.883, 2.809, 7.697]], "Si": [[8.188, 4.888, 3.926], [4.435, 0.724, 0.281], [9.447, 4.127, 8.625], [10.927, 1.739, 9.152], [1.312, 3.319, 3.421], [5.854, 5.816, 5.297], [1.701, 10.633, 7.781], [4.046, 1.47, 6.796], [9.641, 10.197, 1.003], [8.567, 10.96, 4.969], [7.149, 7.457, 8.699], [10.641, 9.249, 6.21]], "Zn": [[1.982, 2.685, 0.441], [9.163, 10.183, 9.032], [1.463, 10.797, 2.088], [9.707, 7.034, 9.98], [4.495, 3.162, 9.565], [6.11, 4.702, 8.376]]}}, "run_times": ["r²SCAN response to a field in our DFT code, 4 runs (100 to 103 atoms): 27 to 31 s each on one H100."]}